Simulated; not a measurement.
{"formula": "Ru0.233Rh0.767Al", "space_group": "Pm-3m", "property": "random alloy", "of": {"alloy": "Ru1-xRhxAl", "x": 0.767}, "method": {"name": "r²SCAN on a special quasirandom cell of 60 atoms, at 0 K and without the entropy of mixing", "program": "The DFT code, and icet 4.0 for the arrangement", "known_error": "We have no test on such alloys, and in our tests on eight alloys of two metals, the mixing energy missed the measured or fitted one by 17 meV per atom on average, and by 48 in Cu–Au."}, "notes": ["Neither end member was found to have moments, and the cell was calculated without spin.", "The distances are means over each shared site's 8 nearest atoms.", "The formation energy is relative to fcc Rh, hcp Ru and fcc Al.", "Our list of phases has no other structure of this formula, so none was compared."], "structure": {"cell": {"a": 2.975}, "sites": [[{"Ru": 0.233, "Rh": 0.767}, "1a", 0, 0, 0], ["Al", "1b", 0.5, 0.5, 0.5]], "relaxed_in": "r²SCAN", "starting_structure": "one between the relaxed RuAl and RhAl, both begun in the structure of RuAl, which is a measured one from the Crystallography Open Database"}, "values": {"mixing_energy_meV_per_atom": -48.6, "interaction_parameter_eV_per_shared_site": -0.543, "formation_energy_eV_per_atom": -1.109, "density_g_per_cm3": 8.16, "volume_Å3_per_atom": 13.17, "volume_above_vegards_law_percent": -0.3, "mean_nearest_neighbour_distances_Å": {"Ru–Al": 2.56, "Rh–Al": 2.58}}, "ground_state": {"method": "r²SCAN", "program": "dft", "energy_above_hull_meV_per_atom": 0}, "notes_on_the_results": {"notes": ["Among measured and predicted phases the hull is of RuRh3Al4 (Pmmm) and RuRh5Al6 (Immm), and lies 46 meV per atom below the end members in this structure, from which the mixing energy is taken. The alloy lies below that hull.", "The mixing energy takes the end members on the cell's own k-points, and would be −48.7 meV per atom with them on their usual meshes. In our tests on small cells of metals, the k-points left errors of up to 4 meV per atom in the mixing energy.", "The structure is the supercell's average, in RuAl's symmetry, and the atoms lie up to 0.05 Å from its sites. A learned potential took the relaxation's first steps, and DFT finished it."]}, "run_times": {"this_property": ["r²SCAN single point, 14 runs: from 3 s (2 atoms, 2,048 k-points, spin-polarised, light settings) to 24 s (2 atoms, 4,200 k-points) on 4 vCPUs, summing to 1.8 min.", "r²SCAN single point (60 atoms, 140 k-points): 2.9 min on 16 vCPUs (AMD EPYC).", "r²SCAN relaxation, 4 runs (2 atoms): from 5 s (3,456 k-points, 5 steps) to 22 s (3,456 k-points, 4 steps) on 4 vCPUs, summing to 47 s.", "r²SCAN relaxation (60 atoms, 60 k-points, 4 steps): 3.0 min on 16 vCPUs (AMD EPYC).", "r²SCAN single point with band energies, 2 runs (2 atoms, 13×13×13 k-mesh, bands at 288 k-points): 5 to 8 s each on 4 vCPUs.", "The learned potential PET-MAD, first guess at the structure, which DFT may not use (2 atoms): 10 s on 4 vCPUs (AMD EPYC).", "The learned potential PET-MAD, relaxations of the shaken end members, with the choice of their supercell (60 atoms): 38 s on 4 vCPUs (AMD EPYC).", "icet and the learned potential PET-MAD, search for a special quasirandom structure, and its relaxation to start DFT from (60 atoms): 23 s on 4 vCPUs (AMD EPYC).", "Together these used 1.8 vCPU-hours.", "Its runs, timed or not, include those on its pure end members."]}}